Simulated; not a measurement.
{"formula": "AlTa2O6", "space_group": "P4_2/mnm", "property": "surface energy and band edges", "of": {"face": "(1 1 0)", "termination": "O, with 2 O at 0.13 Å beneath it as cut"}, "method": {"name": "r²SCAN on a slab, with HSE06 for the band edges that are marked so", "program": "dft"}, "notes": ["The cut breaks 6.8 Ta–O (2.00 Å) and 3.4 Al–O (1.87 Å) bonds per nm², for the two new faces together.", "The slab is bare and stoichiometric. A learned potential (PET-OMat) chose its cut and starting positions, from which r²SCAN relaxed it, with its middle held.", "The values leave out spin–orbit coupling.", "The remaining notes are on the crystal's structure and ground state.", "r²SCAN can choose the wrong magnetic order, or give one to a crystal that really has none."], "caution": "Some of these results are doubtful; see the notes after them.", "structure": {"cell": {"a": 4.632, "c": 8.98}, "sites": [["Al", "2a", 0, 0, 0], ["Ta", "4e", 0, 0, 0.3392], ["O", "4f", 0.2859, 0.2859, 0], ["O", "8j", 0.3053, 0.3053, 0.3398]], "relaxed_in": "r²SCAN", "starting_structure": "a calculated one from the Alexandria database", "slab": {"atoms": 108, "thickness_A": 19.6, "surface_cell": {"a": 6.55, "b": 8.98, "gamma": 90.0}}}, "values": {"surface_energy_J_per_m2": null, "ionisation_energy_eV": null, "electron_affinity_eV": null}, "ground_state": {"method": "r²SCAN", "program": "dft", "energy_above_hull_meV_per_atom": 34, "magnetic_order": "antiferromagnetic"}, "notes_on_the_results": {"notes": ["The slab, or the cell that it's set against, may not have kept the crystal's state of spins and orbitals, since the slab has under a quarter of that cell's gap. So its figures are unreliable, and none is given as a value.", "The remaining notes are on the crystal's structure and ground state.", "Where a spin is spread over several atoms, as here, the gap in r²SCAN was typically about half of HSE06's in our tests."], "on_the_method": {"known_error": "None applies, since it gives no value."}}, "run_times": {"this_property": ["The learned potential PET-OMat, first guess at the structure, which DFT may not use (18 atoms): 8 s on 4 vCPUs (Intel Xeon).", "The learned potential PET-OMat, screening and relaxations of candidate slabs, 4 runs: from 79 s (at most 96 atoms, 1 face) to 4.5 min (at most 96 atoms, 11 faces) on 16 vCPUs, summing to 12 min.", "r²SCAN relaxation in a fixed cell (72 atoms, 12 k-points, spin-polarised, cell with vacuum, 8 steps): 77 s on 16 vCPUs (AMD EPYC).", "r²SCAN single point, 6 runs: from 16 s (18 atoms, 196 k-points) to 2.2 min (72 atoms, 20 k-points, spin-polarised, cell with vacuum) on 4 vCPUs, summing to 4.7 min.", "r²SCAN relaxation in a fixed cell, 8 runs (spin-polarised, cell with vacuum): from 40 s (36 atoms, 25 k-points, 8 steps) to 6.7 min (90 atoms, 15 k-points, 7 steps) on 16 vCPUs, summing to 16 min.", "r²SCAN single point (108 atoms, 20 k-points, spin-polarised, cell with vacuum): 7 s on one H100 GPU.", "r²SCAN single point, 2 runs (cell with vacuum): 25 s (36 atoms, 16 k-points) and 79 s (72 atoms, 6 k-points, spin-polarised) on 4 vCPUs (Intel Xeon).", "r²SCAN single point, 8 runs (cell with vacuum): from 13 s (72 atoms, 9 k-points, spin-polarised) to 2.8 min (90 atoms, 28 k-points, spin-polarised) on 16 vCPUs, summing to 9.3 min.", "r²SCAN single point with band energies, 4 runs (spin-polarised, cell with vacuum): from 85 s (108 atoms, 20 k-points, bands at 16 k-points) to 8.6 min (90 atoms, 28 k-points, bands at 22 k-points) on 16 vCPUs, summing to 16 min.", "r²SCAN single point with band energies, 2 runs (18 atoms, bands at 1 k-point, spin-polarised): 13 s (128 k-points) and 29 s (75 k-points) on 4 vCPUs (AMD EPYC).", "HSE06 single point with band energies (18 atoms, 75 k-points, bands at 4 k-points, spin-polarised): 61 s on 16 vCPUs (Intel Xeon).", "HSE06 single point, 4 runs (cell with vacuum): from 68 s (36 atoms, 16 k-points) to 6.9 min (72 atoms, 9 k-points, spin-polarised) on 16 vCPUs, summing to 17 min.", "Together these used 20 vCPU-hours and 7 s of an H100.", "These runs were for 4 cuts of its faces together."]}}